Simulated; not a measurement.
{"film": "amorphous In₂O₃", "defect": "one added H", "method": "Plane-wave PAW DFT in VASP 6.6.1, with the potentials In_d, Ga_d_GW, Zn, O and H, at 450 eV, in a periodic amorphous cell of about 72 metal atoms, made self-consistent at the one k-point (¼, ¼, ¼). Each run begins with a rough one in PBEsol, which in a charged cell gives a BRMIX warning, as it starts from neutral atoms. Every run is a single point at a structure that r²SCAN relaxed in our DFT code, in a cell that a learned potential had quenched. A defect's structure is a minimum from a search about one site. It needn't be the lowest there, nor its charge the stable one. The cell has one defect for about 100 O, and a uniform background cancels any charge. Its O are matched to the perfect film's by the least movement, which also names any vacant site, and a distance from the defect is from the nearest of that site and its H. r²SCAN and LAK are meta-GGAs, and HSE06 is a screened hybrid. A shift is a core electron's binding energy, as XPS sees it, less its element's mean in the perfect cell. An initial-state shift has no hole, and is that of the depth of r²SCAN's 1s level, for the metals too. A shift with the hole comes from the cost in total energy of taking an electron from one atom's O 1s, In 3d, Ga 2p or Zn 2p shell and out of the cell, while the valence electrons relax, without spin, and the atoms and the other core electrons are held. That cost less the 1s level's depth is set against its mean over eight O, or two atoms of that metal, drawn at random from the perfect cell, and the difference is added to the initial-state shift. A defect's cell is aligned with the perfect one on the levels of the half of the atoms that lie furthest from the defect. The atoms described are any hydroxyl's O, the nearest metal to any H on metal and, where electrons are trapped, the nearby metal or pair of metals whose spheres gain most s electrons in r²SCAN. Beside an H, those must also match the metals that hold the electrons in our DFT code. If that leaves no O or no metal, the most changed one is added, which is that within 4 Å whose 1s level the defect moves most, up or down. In, Ga and Zn count as bonded to O within 2.65, 2.35 and 2.5 Å, and to H within 2.45, 2.2 and 2.25, and H to O within 1.3.", "film's_making": "The film is modelled by 7 cubic, periodic and stoichiometric cells of 180 atoms, with no surface and no hydrogen of their own. A learned potential cooled each from a melt, at 30 K/ps from 1,900 to 700 K, at no pressure. Most compositions were cooled more slowly, but those like this one then tend to crystallise. 5 more of this film's cells were dropped for beginning to crystallise. r²SCAN relaxed the cells to zero pressure, though a cube keeps a shear stress of about 1 GPa, and aged them: it put a vacancy (neutral, and +2) or a proton at each O, or a hydride beside each metal atom, relaxed, undid that and relaxed again, and kept any form that was over 0.04 eV lower with no O–O or metal–metal bond. A wider search can still find lower ones. A sputtered or ALD film isn't made so, and its structure may differ.", "known_errors": "An initial-state shift can have the wrong sign beside a defect: in our first 450 or so defects, r²SCAN's hole added 0.4 to 1.0 eV at a hydroxyl, and took 0.3 to 1.0 eV from a metal with trapped electrons, 0.2 ± 0.1 from a hydride's metal and 0.1 ± 0.2 from an O beside a vacancy. Beside a charged defect that was alone, with no free carriers, the shifts would be roughly 0.2 eV higher for each positive charge and lower for each negative one, which can be 100% of them, and that isn't added. The few drawn atoms leave the zero of the shifts with a hole unsure by about 0.04 eV, or 8% of a shift of 0.5 eV. In five defects' cells, a cutoff of 600 eV or four k-points moved r²SCAN's shifts by at most 0.01 eV, or 2% of their mean size. Between gases, such shifts were within about 5% of those of PySCF with all electrons, though each metal had only two or three gases. No larger cell was tried, and no second code has repeated a film.", "lab_check": "Against hydroxyls' measured O 1s shifts in eight crystalline hydroxides and oxyhydroxides, r²SCAN's were 14% (0.16 eV) off on average, mostly too small, which passes our bar of 25%. LAK's and HSE06's were 12% off. In amorphous InGaZnO₄, ZnGa₂O₄ and ZnAl₂O₄, seven separations of O 1s from a metal's line, less the same in that metal's own oxide, were 92% (0.23 eV) off in r²SCAN, which misses that bar, though the sources themselves scatter by 0.1 to 0.3 eV. The shifts of metal–metal bonds in GaSe and InSe had the right sign and were 33% too small, but are too few for a test. No shift at a vacancy or a hydride was checked.", "series": "XPS shifts: added H atoms in amorphous In₂O₃", "cell": {"name": "cell 2, site 78, from a later search", "atoms_with_no_defect": "In72 O108", "side_Å": 13.55, "film's_density_g/cm³": 6.77}, "charge": "+1", "hydrogen_is": "a hydroxyl", "atoms_within_4_Å_of_the_defect_or_described_below,_by_their_numbers_in_this_cell,_xyz_in_Å": "H 180: 0.00 0.00 0.00; O 78: -0.80 0.41 0.38; O 131: 1.42 -0.98 0.71; In 23: 0.16 -0.51 2.36; O 148: -0.82 -1.83 -1.58; In 69: -2.35 -0.73 -0.74; O 94: 0.14 1.15 -2.38; In 28: -1.04 2.31 -0.89; In 35: 2.85 0.01 -0.50; In 68: 0.94 -2.80 -0.52; O 153: 1.95 -1.31 -1.91; O 167: 0.73 3.05 -0.08; In 44: 0.18 -0.85 -3.12; O 117: -2.44 0.95 -1.97; In 64: 1.28 2.59 1.86; O 75: -1.52 0.59 3.23; O 106: 1.27 1.07 3.29; O 171: -2.60 2.65 0.46; O 103: -3.16 -1.84 0.79; O 169: -1.15 -2.07 2.93; O 124: 3.26 1.72 1.01", "about_this_form": ["The perfect film here is a lower form of the cell, to which the search for this defect led, though the drawn atoms are the first form's."], "atoms": [{"line": "O 1s of atom 78", "is": "a hydroxyl's O", "neighbours_(and_how_many_O_each_metal_has)": "In at 2.22 Å (5 O), In at 2.30 Å (6 O), In at 2.38 Å (6 O); H at 0.980 Å", "from_the_defect_Å": 0.98, "in_the_perfect_film": "In at 2.10 Å (5 O), In at 2.16 Å (6 O), In at 2.19 Å (6 O)", "moved_from_there_Å": 0.23, "initial-state_shift_in_r²SCAN_eV": 0.9, "of_which_the_change_from_the_perfect_film_eV": 1.32, "shift_with_the_hole_eV": {"r²SCAN": 1.57, "LAK": 1.73, "HSE06": 1.58}}, {"line": "In 3d of atom 23", "is": "the most changed metal within 4 Å", "neighbours": "O at 2.12, 2.12, 2.14, 2.20, 2.25 and 2.38 Å; nearest metal In at 3.32 Å", "from_the_defect_Å": 2.42, "in_the_perfect_film": "O at 2.14, 2.15, 2.16, 2.16, 2.25 and 2.38 Å; nearest metal In at 3.28 Å", "moved_from_there_Å": 0.15, "initial-state_shift_in_r²SCAN_eV": 0.1, "of_which_the_change_from_the_perfect_film_eV": 0.27, "shift_with_the_hole_eV": {"r²SCAN": 0.07, "LAK": 0.09, "HSE06": 0.07}}], "other_atoms_within_4_Å": {"columns": "the atom (and its neighbours), its distance from the defect in Å, its initial-state shift in r²SCAN, and the change in that from the perfect film, in eV", "rows": ["O 131 (In3, was In4) 1.86 0.08 0.15", "O 148 (In4) 2.55 0.56 0.08", "In 69 (5 O) 2.57 0.40 0.24", "O 94 (In4) 2.65 0.07 0.03", "In 28 (6 O) 2.68 0.00 0.22", "In 35 (5 O) 2.90 0.57 0.03", "In 68 (6 O) 2.99 -0.21 0.06", "O 153 (In4) 3.02 0.00 0.02", "O 167 (In3) 3.13 0.17 0.04", "In 44 (5 O) 3.24 0.27 0.03", "O 117 (In4) 3.28 0.47 0.12", "In 64 (5 O) 3.44 0.18 0.08", "O 75 (In4) 3.62 -0.21 0.17", "O 106 (In4) 3.68 0.17 0.12", "O 171 (In3) 3.74 0.12 0.20", "O 103 (In4, was In3) 3.74 0.20 0.09", "O 169 (In4) 3.77 0.14 0.03", "O 124 (In4) 3.82 0.75 0.02"]}, "initial-state_shifts_in_r²SCAN_of_the_cell's_107_O_other_than_a_hydroxyl's": {"mean_change_from_the_perfect_film_of_the_12_within_4_Å_eV": 0.09, "greatest_eV": {"here": 1.03, "at_the_same_sites_in_the_perfect_film": 1.03}, "number_over_+0.8_eV": {"here": 1, "at_the_same_sites_in_the_perfect_film": 1}}, "rough_addition_to_the_shifts_beside_the_defect_if_it_were_alone,_with_no_background_or_free_carriers,_as_a_point_charge_in_the_film's_calculated_static_permittivity_eV": 0.16, "mean_seconds_for_one_hole_on_16_vCPUs,_with_the_last_two_starting_from_r²SCAN's_orbitals": {"the start in PBEsol": 216, "r²SCAN": 312, "LAK": 492, "HSE06": 2072}, "run_times": ["r²SCAN ground state, with core levels and field gradients, in VASP, 2 runs (180 to 181 atoms): 531 s each on 16 vCPUs (Intel Xeon).", "single points with a core hole in r²SCAN, then LAK, then HSE06, in VASP, 2 runs (181 atoms): 2,983 to 3,202 s each on 16 vCPUs (AMD EPYC, Intel Xeon).", "LAK ground state, with core levels and field gradients, in VASP (181 atoms): 598 s on 16 vCPUs (Intel Xeon).", "HSE06 ground state, with core levels and field gradients, in VASP (181 atoms): 2,984 s on 16 vCPUs (AMD EPYC)."]}